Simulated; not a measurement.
{"formula": "Cd2Os(CN)6", "space_group": "P-31m", "property": "dielectric response", "method": {"name": "r²SCAN perturbation theory, at 0 K", "program": "dft", "known_error": "In our tests against measurements, in r²SCAN, electronic permittivities under 5, in transition metals' compounds, were typically 10% off (4 crystals), and static ones under 20 were 4% off (85, mostly measured at room temperature)."}, "notes": ["The indices and the reflectance, at normal incidence, hold well below the gap and above the vibrations, and the polarisability is by Clausius and Mossotti's relation. A single permittivity is a mean over directions, and the single index and the reflectance follow from the mean electronic permittivity. The principal indices are listed lowest first, and the birefringence is their spread.", "Tensors have x along a and y in the plane of a and b, and a Born tensor is that of the atom at its site's listed position, with a row for each direction of the field.", "The listed frequencies are harmonic, at Γ and transverse, with each degenerate set given once. Stability away from Γ wasn't calculated.", "The values leave out spin–orbit coupling.", "The remaining notes are on the crystal's structure and ground state.", "The gap in r²SCAN is typically 20 to 30% too narrow, by our tests.", "With spin–orbit coupling a gap in r²SCAN is usually too narrow, so it needn't be nearer the real one than the gap without."], "values": {"static_permittivity": 7.28, "electronic_permittivity": 3.79, "ionic_permittivity": 3.48, "refractive_index": 1.95, "principal_refractive_indices": [1.898, 1.898, 2.043], "birefringence": 0.145, "reflectance_below_the_gap": 0.103, "electronic_polarisability_Å3_per_formula_unit": 26.7, "static_permittivity_tensor": [[6.82, 0, 0], [0, 6.82, 0], [0, 0, 8.2]], "electronic_permittivity_tensor": [[3.6, 0, 0], [0, 3.6, 0], [0, 0, 4.18]], "born_charges_e": [{"site": "Cd", "mean": 2.88, "tensor": [[2.71, 0, 0], [0, 2.71, 0], [0, 0, 3.22]]}, {"site": "Os", "mean": -3.51, "tensor": [[-3.37, 0, 0], [0, -3.37, 0], [0, 0, -3.77]]}, {"site": "C", "mean": 1.44, "tensor": [[2.22, 0, -1.46], [0, 0.38, 0], [-1.52, 0, 1.71]]}, {"site": "N", "mean": -1.81, "tensor": [[-2.22, 0, 1.65], [0, -1.06, 0], [1.33, 0, -2.16]]}], "infrared_active_frequencies_cm-1": [92, 115, 159, 170, 249, 430, 442, 522, 572, 592, 2037, 2048], "permittivity_that_each_adds": [1.29, 0.52, 0.24, 0.7, 0.38, 0.0, 0.01, 0.02, 0.03, 0.09, 0.11, 0.09], "other_optical_frequencies_cm-1": [72, 105, 144, 185, 187, 241, 333, 363, 396, 481, 501, 536, 549, 557, 2074, 2169], "highest_polar_longitudinal_frequency_cm-1": 2111}, "structure": {"cell": {"a": 6.363, "c": 6.616}, "sites": [["Cd", "2c", "1/3", "2/3", 0], ["Os", "1b", 0, 0, 0.5], ["C", "6k", 0.2501, 0, 0.3153], ["N", "6k", 0.3864, 0, 0.1956]], "relaxed_in": "r²SCAN", "starting_structure": "a calculated one from the Open Quantum Materials Database"}, "ground_state": {"method": "r²SCAN", "program": "dft", "energy_above_hull_meV_per_atom": 114, "magnetic_order": "none"}, "notes_on_the_results": {"notes": ["Of the 3.48 that the ions add to the mean permittivity, 1.29 comes from the vibration at 92 cm⁻¹ (kinetic energy 45% Cd and 44% Os), 0.70 from that at 170 cm⁻¹ (72% N and 20% Cd) and 0.52 from that at 115 cm⁻¹ (45% Os, 39% Cd and 14% N). The polar vibrations' mean frequency, weighted by what each adds and taken over inverse squares, is 122 cm⁻¹.", "The lowest optical vibration's kinetic energy is 93% Cd, and the highest one's 58% C and 42% N.", "The structure's symmetry forbids piezoelectricity."]}, "run_times": {"this_property": ["r²SCAN DFPT Γ-point phonons, permittivity and Born charges with their ground state (15 atoms, 81 k-points, further k-points of its own for the field's response): 51 s on 16 vCPUs (Intel Xeon)."]}}